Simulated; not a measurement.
{"formula": "Ba2HfIrO6", "space_group": "R-3m", "property": "orbital make-up of the electronic states", "method": {"name": "r²SCAN, with Löwdin's projections of the states", "program": "our DFT code", "known_error": "In our tests on 61 crystals, our DFT code and VASP agreed within 0.05 eV on a centre and 1 point on a share nine times in ten, but another choice of orbitals often changes a share by 10 to 60% of itself, and typically moves a centre by 0.1 eV, or by 0.3 for an early metal's d and 0.7 for a metal's p."}, "notes": ["Our DFT code projects the states on free atoms' orbitals, made orthogonal by Löwdin's method, and our own script averages over energy, so counts and shares are approximate.", "A shell's centre is the mean energy of the middle 80% of its filled states, over all its element's atoms, and its marks are the means around their 10% and 90% points. Its count includes its share of the bonds, so a formally empty shell has one too.", "What a shell has below the lowest energy that is counted, as in the 2s bands of N, O and F, is left out, so its count can be short.", "Energies are from the Fermi level, and states are counted down to −12 eV, or −17 for Ba 5p. A shell may have gaps between its marks, so its centre is a mean and needn't be a level. Weight in a distant band can pull a mark far out, and the centre too.", "Densities of states are of both spins, and are converged to about 5%, except beside narrow peaks and in dips. Those at the Fermi level are averaged over about 0.1 eV, so beside a steep edge they take in its tail.", "The rest of the states lies in shells that aren't named, such as most elements' outer s, or in no orbital, as between the atoms. Most metals' empty p shells aren't projected on, so their neighbours' counts and shares take in part of that weight.", "The empty d shell of Ba is projected on for the shares, and not for the counts.", "The d shell of Ba is wide enough to take in part of the neighbours' states, so its weight at the Fermi level can be too high.", "These states are calculated without spin–orbit coupling, which would split Ba 5p, Hf 5d and Ir 5d.", "The remaining notes are on the crystal's structure and ground state.", "Without a U, r²SCAN can turn an insulating oxide or halide with moments into a metal.", "The magnetic orders were compared without spin–orbit coupling, which is strong on Ir, and can change which is lowest.", "r²SCAN can give a metal moments that are too large, or that the real one lacks, and can choose the wrong order."], "caution": "The crystal's structure or ground state is in some doubt; see the notes after the results.", "structure": {"cell": {"a": 5.873, "c": 29.062}, "sites": [["Ba", "6c", 0, 0, 0.1329], ["Ba", "6c", 0, 0, 0.2838], ["Hf", "6c", 0, 0, 0.407], ["Ir", "3a", 0, 0, 0], ["Ir", "3b", 0, 0, 0.5], ["O", "18h", 0.1564, 0.8436, 0.4569], ["O", "18h", 0.1625, 0.8375, 0.0388]], "relaxed_in": "r²SCAN", "starting_structure": "a calculated one from the Alexandria database"}, "values": {"filled_shells": {"Ba 5p": {"electrons_per_atom": 5.9, "centre_eV": -12.35, "lower_mark_eV": -12.6, "upper_mark_eV": -11.4}, "Hf 5d": {"electrons_per_atom": 1.8, "centre_eV": -4.56, "lower_mark_eV": -6.5, "upper_mark_eV": -1.8}, "Ir 5d": {"electrons_per_atom": 6.7, "centre_eV": -3.68, "lower_mark_eV": -6.5, "upper_mark_eV": -0.3}, "O 2p": {"electrons_per_atom": 5.0, "centre_eV": -3.8, "lower_mark_eV": -6.2, "upper_mark_eV": -1.9}}, "states_at_the_fermi_level_per_eV_per_atom": 0.34, "mean_states_per_eV_per_atom_in_ranges_from_the_fermi_level": {"−1.5 to 0 eV": 0.33, "−0.3 to 0 eV": 0.31, "0 to 0.3 eV": 0.32, "0 to 1.5 eV": 0.067}, "shares_at_the_fermi_level_percent": {"Ir 5d": 57, "O 2p": 36, "Ba 5d": 3, "Hf 5d": 2, "the rest": 2}, "states_at_the_fermi_level_per_eV_per_atom_of_its_element": {"Ba 5d": 0.047, "Hf 5d": 0.056, "Ir 5d": 1.98, "O 2p": 0.21}}, "ground_state": {"method": "r²SCAN", "program": "our DFT code", "energy_above_hull_meV_per_atom": 69, "magnetic_order": "ferromagnetic"}, "notes_on_the_results": {"notes": ["Within 1.5 eV of the Fermi level the density of states, per eV and atom and averaged over about 0.1 eV, is highest (0.72) at −0.60 eV. It stays above half of that from −0.78 to −0.33 eV. Within 1.5 eV of the Fermi level it is lowest (0.000) at the upper end of that range.", "The remaining notes are on the crystal's structure and ground state.", "The Ir ions lie on a symmetry axis and, by a rough count from the net moment, may have their d level partly filled. Uniform strains that split it led to no clearly lower state, but no run started from a Jahn–Teller distortion that alternates from ion to ion. So r²SCAN could have missed a gap that needs such a distortion, or an order of the orbitals or charges.", "Spin–orbit coupling takes the ground state's density of states at the Fermi level from 0.34 to 0.26 per eV per atom."]}, "run_times": {"this_property": ["Our DFT code, r²SCAN single point with density of states, 2 runs (20 atoms, 7×7×7 k-mesh, 13×13×13 k-mesh for the density of states, spin-polarised): 3.4 min each on 16 vCPUs (Intel Xeon).", "Of these, the runs added for the analysis of the shells (methods run: r²SCAN) used 55 vCPU-minutes.", "Of these, the runs added for the analysis of the Fermi level (methods run: r²SCAN) used 54 vCPU-minutes.", "A calculation may also rest on runs that weren't added for it."]}}